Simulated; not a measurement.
{"material": "amorphous SiO₂/largely crystalline HfO₂ with an oxide layer of 50% Ce and 50% Ti", "family": "dipole layers between amorphous silica and largely crystalline hafnia", "design": {"dopant": "Ti", "codopant": "Ce", "share": 50}, "added_cations_1e14_per_cm2": {"Ce": 3.63, "Ti": 3.63}, "method": "Learned potentials made this structure. NEP89 quenched the two films, and PET-MAD relaxed them, and then, with every mass set to 25 u, melted the middle of the stack at 5000 K, held it at 3200 K for 4.5 ps, cooled it to 1400 K in 9 ps and then to 100 K, and relaxed it. r²SCAN at 500 eV (PAW, Γ point, dipole correction) then relaxed it for up to 12 steps, towards 0.12 eV/Å. Atoms tagged 0 stayed where the potentials put them, and those tagged 2 moved as one body. The undoped stacks' and crystalline oxides' values were calculated beforehand in the DFT code, with the same PAW files. A threshold shift is the vacuum step of a blank, which is the same stack with a layer of HfO₂, less this stack's.", "check_against_measurements": "This method missed its check: for six elements, differences between mean shifts were 0.32 V off, where 0.25 was allowed and predicting no change gives 0.44. That supports a large change's direction, and not its size. The other quantities are unchecked. No measured shift was compared for Ce. Measured with Ti alone, in other stacks: about +0.25 V for 1 nm of its oxide (Maeng et al., Applied Physics Letters 96, 082905, 2010).", "limits": "There is no silicon channel, gate metal or fixed charge, and the layer was put at the interface by hand. The potentials have no explicit long-range electrostatics. PET-MAD's energies favour large dipoles more than r²SCAN's do, so it probably exaggerates differences between layers. The slab's free faces can set its gap. The melt's height is fixed by an assumed volume for each oxide, which the added thickness mostly repeats.", "note": "This is one small glass. Its step scatters from glass to glass by 0.6 to 1.2 V, depending on the layer, so only the mean of many is a prediction. A state's shares are as the DFT code divides it among the atoms, and another division would give other shares.", "zero_of_the_shifts": "The blank only adds HfO₂ to HfO₂, which should shift nothing, yet its vacuum step lies 0.26 ± 0.05 V from that of the stack with no layer, for an unknown cause. So the zero of these shifts is unsure by about that much, and those from the blank were mostly more negative than the measured ones.", "threshold_shift_of_all_cells_V": {"mean": -0.348, "standard_error": 0.055, "cells": 124, "mean_from_the_stack_with_no_layer": -0.085}, "r2SCAN": {"vacuum_step_hafnia_less_silica_eV": -1.057, "slab_gap_eV": 1.308, "highest_filled_state_shares": {"O": 0.94, "Si": 0.0, "Hf": 0.04, "Ti": 0.01, "Ce": 0.02}, "lowest_empty_state_shares": {"O": 0.04, "Si": 0.0, "Hf": 0.0, "Ti": 0.0, "Ce": 0.95}, "threshold_shift_V": -0.209, "largest_force_left_eV_per_angstrom": 0.073, "dopants": {"Ce": {"effective_coordination_number": 4.96, "oxygen_bond_angstrom": 2.221, "share_of_its_oxygens_on_Si": 0.24, "share_of_its_oxygens_on_Hf": 0.59}, "Ti": {"effective_coordination_number": 4.15, "oxygen_bond_angstrom": 1.853, "share_of_its_oxygens_on_Si": 0.27, "share_of_its_oxygens_on_Hf": 0.6}}, "Si_O_Si_bridges": 44, "oxygens_on_one_Si": 8, "O_O_bonds": 0}, "structure_from_the_learned_potentials": {"cell_angstrom": [10.5, 10.5, 29.0], "elements": "O O Si O O O O O O Si Si O Si Si Si O O O Si O O O Si O O O Si Si O O Si O O O Si O Si O O Si O O O O O Si O Si O Si Si O O Si Si Si O O O O O Si O O O O Si Si O O O O Hf O O Hf Hf O O Hf O O O Hf O O O O O O O O O Hf O O O Hf Hf O O Hf O Hf O O Hf O Hf O Hf O O O Hf O Hf Hf O O O O O Hf Hf O Hf Hf Hf Hf O O O O O O Hf O O O O Hf O O O Ti Ti O O Ti O Ce Ce O O O O O Ce O O Ce O O Ti O O O", "tags": "011110111000001011111011111000010110111000100010011000110110111011010101211221211111222112112222112221111222212121111222221121121111112211222222111111111111111111111111", "positions_angstrom": [[4.499, 5.243, 7.968], [2.216, 2.825, 9.491], [6.604, 4.3, 11.41], [6.163, 7.876, 12.957], [2.275, 7.585, 10.85], [5.368, 9.921, 7.798], [10.031, 2.708, 12.543], [0.107, 8.462, 11.868], [8.042, 4.462, 10.686], [0.792, 3.009, 8.619], [7.914, 2.068, 6.344], [8.447, 5.785, 8.478], [2.76, 0.124, 5.604], [0.438, 2.083, 5.834], [8.483, 5.891, 10.06], [2.792, 8.955, 5.191], [2.726, 3.344, 12.287], [9.996, 6.302, 10.422], [10.361, 1.827, 11.234], [7.506, 7.055, 10.696], [1.072, 5.92, 12.361], [0.823, 3.657, 5.449], [3.655, 8.342, 10.557], [6.233, 1.043, 9.79], [8.152, 9.081, 12.348], [9.55, 0.423, 11.271], [3.368, 3.206, 13.777], [3.788, 9.513, 7.992], [1.086, 4.467, 7.9], [6.609, 2.054, 5.339], [2.963, 7.455, 6.022], [4.654, 7.203, 9.901], [4.731, 3.863, 5.714], [6.333, 2.751, 11.852], [4.401, 5.609, 9.55], [4.02, 1.155, 5.186], [2.635, 2.304, 10.972], [1.422, 1.322, 11.378], [4.099, 8.988, 11.953], [8.201, 5.135, 7.021], [9.337, 1.757, 5.591], [6.716, 5.608, 6.452], [10.161, 10.132, 13.796], [8.079, 3.522, 7.049], [2.84, 0.066, 7.223], [6.01, 0.874, 8.214], [5.487, 4.681, 10.295], [5.057, 2.26, 5.872], [9.622, 5.495, 6.251], [9.651, 9.696, 12.338], [5.65, 1.397, 11.254], [3.342, 8.028, 7.499], [1.396, 0.926, 5.144], [5.08, 5.308, 6.439], [2.458, 6.122, 11.533], [7.659, 7.536, 12.257], [7.493, 1.018, 7.535], [4.875, 9.545, 14.468], [10.043, 7.923, 16.571], [1.676, 6.366, 6.038], [2.963, 5.242, 10.253], [5.3, 9.371, 12.932], [10.192, 2.65, 9.787], [4.261, 6.503, 5.641], [3.466, 9.582, 9.56], [4.737, 6.771, 15.155], [0.707, 5.04, 6.388], [10.322, 6.871, 11.911], [0.707, 1.94, 7.416], [4.073, 1.6, 10.992], [5.08, 1.998, 7.485], [5.965, 0.206, 12.304], [9.063, 4.753, 22.317], [5.337, 10.348, 20.208], [5.163, 5.775, 17.963], [3.812, 2.166, 23.422], [7.312, 2.167, 23.424], [4.048, 1.801, 14.199], [5.561, 6.116, 23.797], [10.477, 9.979, 15.761], [2.257, 10.14, 20.187], [5.712, 2.372, 19.683], [1.872, 8.995, 16.203], [1.386, 7.392, 17.354], [0.308, 8.89, 22.041], [9.064, 3.311, 23.846], [3.811, 8.889, 22.038], [1.136, 3.319, 17.424], [7.404, 10.378, 18.292], [3.816, 6.167, 21.839], [0.38, 8.333, 18.957], [2.77, 7.54, 18.917], [7.306, 8.888, 22.039], [9.056, 10.002, 22.324], [7.31, 6.169, 21.839], [9.057, 0.867, 23.797], [1.814, 5.084, 20.154], [10.402, 6.649, 19.943], [5.559, 10.005, 22.327], [7.316, 3.639, 22.031], [2.061, 3.308, 23.84], [8.916, 8.926, 18.251], [5.187, 7.588, 19.821], [5.877, 3.838, 18.138], [9.398, 4.852, 20.263], [0.312, 6.17, 21.837], [5.564, 4.755, 22.316], [5.56, 0.87, 23.803], [0.308, 7.412, 23.427], [9.096, 10.183, 20.182], [3.81, 7.413, 23.427], [8.627, 7.525, 19.879], [9.056, 8.557, 23.851], [5.591, 4.947, 20.237], [0.423, 0.547, 19.651], [3.664, 6.184, 12.606], [6.861, 6.495, 19.547], [0.31, 2.166, 23.421], [2.059, 6.113, 23.793], [3.814, 3.637, 22.029], [2.06, 0.867, 23.794], [0.308, 0.918, 21.838], [8.966, 6.688, 12.821], [3.748, 1.756, 19.823], [7.306, 7.413, 23.428], [9.768, 4.488, 15.245], [0.367, 3.718, 19.3], [2.059, 10.0, 22.322], [7.516, 1.287, 19.67], [4.044, 9.198, 19.189], [4.705, 4.146, 13.995], [9.535, 2.159, 19.564], [6.729, 4.058, 15.996], [0.078, 5.744, 18.15], [3.818, 0.918, 21.84], [2.06, 8.556, 23.85], [3.8, 5.849, 19.472], [1.688, 2.226, 19.858], [7.307, 0.919, 21.84], [0.312, 3.638, 22.027], [5.557, 8.56, 23.856], [2.064, 4.752, 22.316], [9.06, 6.115, 23.795], [5.562, 3.313, 23.842], [3.551, 0.673, 18.198], [5.108, 6.01, 13.646], [7.818, 0.958, 16.604], [7.433, 2.318, 17.872], [6.444, 1.226, 15.468], [2.724, 3.956, 16.932], [8.312, 9.651, 16.173], [8.568, 5.672, 16.491], [6.171, 8.19, 15.993], [6.592, 5.33, 12.656], [2.524, 5.7, 17.01], [3.668, 3.74, 18.75], [7.414, 7.534, 17.744], [4.501, 2.93, 16.614], [3.426, 0.182, 15.94], [10.313, 0.023, 17.792], [2.32, 3.678, 14.938], [0.153, 2.769, 14.62], [7.438, 6.76, 15.146], [4.629, 9.097, 17.241], [5.662, 2.88, 15.216], [9.365, 1.466, 15.753], [1.499, 0.938, 15.445], [7.59, 4.967, 18.38]]}, "structure_after_r2SCAN": {"cell_angstrom": [10.5, 10.5, 29.0], "elements": "O O Si O O O O O O Si Si O Si Si Si O O O Si O O O Si O O O Si Si O O Si O O O Si O Si O O Si O O O O O Si O Si O Si Si O O Si Si Si O O O O O Si O O O O Si Si O O O O Hf O O Hf Hf O O Hf O O O Hf O O O O O O O O O Hf O O O Hf Hf O O Hf O Hf O O Hf O Hf O Hf O O O Hf O Hf Hf O O O O O Hf Hf O Hf Hf Hf Hf O O O O O O Hf O O O O Hf O O O Ti Ti O O Ti O Ce Ce O O O O O Ce O O Ce O O Ti O O O", "tags": "011110111000001011111011111000010110111000100010011000110110111011010101211221211111222112112222112221111222212121111222221121121111112211222222111111111111111111111111", "positions_angstrom": [[4.499, 5.243, 7.968], [2.198, 2.795, 9.479], [6.529, 4.278, 11.409], [6.07, 7.885, 12.908], [2.173, 7.583, 10.76], [5.368, 9.921, 7.798], [9.907, 2.716, 12.463], [0.026, 8.49, 11.837], [7.957, 4.432, 10.663], [0.792, 3.009, 8.619], [7.914, 2.068, 6.344], [8.447, 5.785, 8.478], [2.76, 0.124, 5.604], [0.438, 2.083, 5.834], [8.42, 5.864, 10.058], [2.792, 8.955, 5.191], [2.575, 3.359, 12.25], [9.922, 6.28, 10.447], [10.281, 1.832, 11.172], [7.424, 7.022, 10.669], [1.005, 5.966, 12.362], [0.823, 3.657, 5.449], [3.574, 8.325, 10.531], [6.182, 1.059, 9.793], [8.05, 9.1, 12.221], [9.465, 0.433, 11.158], [3.214, 3.238, 13.738], [3.788, 9.513, 7.992], [1.086, 4.467, 7.9], [6.609, 2.054, 5.339], [2.963, 7.455, 6.022], [4.585, 7.182, 9.91], [4.731, 3.863, 5.714], [6.276, 2.729, 11.869], [4.332, 5.591, 9.547], [4.02, 1.155, 5.186], [2.56, 2.282, 10.969], [1.333, 1.308, 11.356], [3.968, 8.954, 11.952], [8.201, 5.135, 7.021], [9.337, 1.757, 5.591], [6.716, 5.608, 6.452], [9.987, 10.194, 13.713], [8.079, 3.522, 7.049], [2.84, 0.066, 7.223], [6.01, 0.874, 8.214], [5.387, 4.645, 10.319], [5.057, 2.26, 5.872], [9.622, 5.495, 6.251], [9.542, 9.726, 12.246], [5.581, 1.39, 11.253], [3.342, 8.028, 7.499], [1.396, 0.926, 5.144], [5.08, 5.308, 6.439], [2.362, 6.131, 11.474], [7.568, 7.555, 12.21], [7.493, 1.018, 7.535], [4.738, 9.56, 14.431], [9.868, 8.003, 16.477], [1.676, 6.366, 6.038], [2.866, 5.236, 10.202], [5.179, 9.356, 12.905], [10.16, 2.682, 9.751], [4.261, 6.503, 5.641], [3.456, 9.59, 9.555], [4.581, 6.793, 15.068], [0.707, 5.04, 6.388], [10.243, 6.899, 11.911], [0.707, 1.94, 7.416], [4.001, 1.597, 11.031], [5.08, 1.998, 7.485], [5.869, 0.175, 12.278], [8.876, 4.86, 22.23], [5.102, 10.455, 20.113], [4.994, 5.847, 17.854], [3.624, 2.273, 23.335], [7.124, 2.274, 23.337], [3.853, 1.819, 14.163], [5.373, 6.222, 23.71], [10.275, 10.042, 15.686], [2.083, 10.231, 20.092], [5.546, 2.459, 19.589], [1.685, 9.081, 16.107], [1.215, 7.469, 17.262], [0.12, 8.996, 21.954], [8.877, 3.418, 23.759], [3.624, 8.996, 21.951], [0.974, 3.4, 17.371], [7.227, 10.467, 18.222], [3.628, 6.274, 21.752], [0.206, 8.437, 18.85], [2.567, 7.61, 18.844], [7.118, 8.994, 21.952], [8.869, 10.108, 22.237], [7.122, 6.276, 21.752], [8.87, 0.974, 23.71], [1.64, 5.178, 20.074], [10.25, 6.759, 19.862], [5.372, 10.112, 22.24], [7.129, 3.746, 21.944], [1.873, 3.415, 23.753], [8.734, 9.014, 18.187], [5.009, 7.674, 19.711], [5.708, 3.918, 18.059], [9.237, 4.968, 20.176], [0.125, 6.276, 21.75], [5.377, 4.862, 22.228], [5.373, 0.977, 23.716], [0.121, 7.519, 23.34], [8.924, 10.284, 20.096], [3.623, 7.52, 23.34], [8.468, 7.62, 19.812], [8.868, 8.664, 23.764], [5.408, 5.042, 20.146], [0.249, 0.644, 19.565], [3.588, 6.192, 12.519], [6.699, 6.58, 19.485], [0.123, 2.272, 23.334], [1.872, 6.22, 23.706], [3.627, 3.744, 21.942], [1.872, 0.973, 23.707], [0.12, 1.025, 21.751], [8.876, 6.736, 12.814], [3.582, 1.828, 19.737], [7.119, 7.52, 23.341], [9.663, 4.536, 15.229], [0.206, 3.81, 19.244], [1.872, 10.107, 22.235], [7.363, 1.391, 19.586], [3.834, 9.269, 19.124], [4.565, 4.156, 13.912], [9.366, 2.258, 19.486], [6.634, 4.093, 15.878], [-0.088, 5.856, 18.062], [3.63, 1.025, 21.753], [1.872, 8.663, 23.763], [3.625, 5.926, 19.367], [1.519, 2.309, 19.785], [7.12, 1.026, 21.754], [0.125, 3.745, 21.94], [5.37, 8.667, 23.769], [1.876, 4.859, 22.228], [8.873, 6.222, 23.708], [5.375, 3.42, 23.755], [3.351, 0.775, 18.08], [5.014, 6.02, 13.583], [7.628, 1.026, 16.534], [7.279, 2.402, 17.791], [6.209, 1.242, 15.446], [2.56, 4.028, 16.871], [8.135, 9.714, 16.115], [8.444, 5.747, 16.442], [5.974, 8.223, 15.985], [6.53, 5.309, 12.653], [2.358, 5.775, 16.944], [3.499, 3.82, 18.671], [7.254, 7.604, 17.694], [4.359, 3.054, 16.532], [3.239, 0.253, 15.867], [10.126, 0.124, 17.702], [2.168, 3.74, 14.882], [0.0, 2.816, 14.539], [7.268, 6.821, 15.121], [4.402, 9.169, 17.169], [5.532, 2.94, 15.148], [9.156, 1.53, 15.641], [1.303, 1.02, 15.368], [7.418, 5.048, 18.308]]}, "run_times": ["melt and quench of 2 cells with the learned potential PET-MAD, 64 runs (168 atoms): 2,435 to 5,540 s each on 4 vCPUs (AMD EPYC, Intel Xeon).", "r²SCAN relaxation, 128 runs (168 atoms): 388 to 6,854 s each on 16 vCPUs (AMD EPYC, Intel Xeon).", "HSE06 single point, 3 runs (168 atoms): 588 to 840 s each on 16 vCPUs (AMD EPYC)."]}